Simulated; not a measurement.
{"material": "amorphous SiO₂/largely crystalline HfO₂ with an oxide layer of 50% Sm and 50% Sr", "family": "dipole layers between amorphous silica and largely crystalline hafnia", "design": {"dopant": "Sm", "codopant": "Sr", "share": 50}, "added_cations_1e14_per_cm2": {"Sm": 3.63, "Sr": 3.63}, "method": "Learned potentials made this structure. NEP89 quenched the two films, and PET-MAD relaxed them, and then, with every mass set to 25 u, melted the middle of the stack at 5000 K, held it at 3200 K for 4.5 ps, cooled it to 1400 K in 9 ps and then to 100 K, and relaxed it. r²SCAN in our DFT code at 500 eV (PAW, Γ point, dipole correction) then relaxed it for up to 12 steps, towards 0.12 eV/Å. Atoms tagged 0 stayed where the potentials put them, and those tagged 2 moved as one body. The undoped stacks' and crystalline oxides' values were calculated beforehand in our DFT code, with the same PAW files. A threshold shift is the vacuum step of a blank, which is the same stack with a layer of HfO₂, less this stack's. The learned potential is poor for open 4f shells, so it melted Y in place of Sm, and only the DFT relaxation tells the two apart. There Sm is trivalent, with its 4f electrons held in the core, so their levels are left out of the gap.", "check_against_measurements": "This method missed its check: for six elements, differences between mean shifts were 0.32 V off, where 0.25 was allowed and predicting no change gives 0.44. That supports a large change's direction, and not its size. The other quantities are unchecked. No measured shift was compared for Sm. Measured with Sr alone, in other stacks: the most negative of five caps of unknown dose (Kirsch et al., Applied Physics Letters, 2008), whose shifts were 0.25 to 0.6 V in size (Sivasubramani et al., VLSI Symposium 2007).", "limits": "There is no silicon channel, gate metal or fixed charge, and the layer was put at the interface by hand. The potentials have no explicit long-range electrostatics. PET-MAD's energies favour large dipoles more than r²SCAN's do, so it probably exaggerates differences between layers. The slab's free faces can set its gap. The melt's height is fixed by an assumed volume for each oxide, which the added thickness mostly repeats.", "note": "This is one small glass. Its step scatters from glass to glass by 0.6 to 1.2 V, depending on the layer, so only the mean of many is a prediction. A state's shares are as our DFT code divides it among the atoms, and another division would give other shares.", "caution": "Some of these results are doubtful; see the notes after them.", "zero_of_the_shifts": "The blank only adds HfO₂ to HfO₂, which should shift nothing, yet its vacuum step lies 0.26 ± 0.05 V from that of the stack with no layer, for an unknown cause. So the zero of these shifts is unsure by about that much, and those from the blank were mostly more negative than the measured ones.", "threshold_shift_of_all_cells_V": {"mean": -0.923, "standard_error": 0.067, "cells": 128, "mean_from_the_stack_with_no_layer": -0.659}, "r2SCAN": {"vacuum_step_hafnia_less_silica_eV": 0.285, "slab_gap_eV": 3.145, "highest_filled_state_shares": {"O": 0.95, "Si": 0.0, "Hf": 0.04, "Sr": 0.0, "Sm": 0.01}, "lowest_empty_state_shares": {"O": 0.63, "Si": 0.36, "Hf": 0.0, "Sr": 0.01, "Sm": 0.0}, "threshold_shift_V": -1.747, "largest_force_left_eV_per_angstrom": 0.106, "dopants": {"Sm": {"effective_coordination_number": 5.71, "oxygen_bond_angstrom": 2.344, "share_of_its_oxygens_on_Si": 0.63, "share_of_its_oxygens_on_Hf": 0.47}, "Sr": {"effective_coordination_number": 4.98, "oxygen_bond_angstrom": 2.505, "share_of_its_oxygens_on_Si": 0.68, "share_of_its_oxygens_on_Hf": 0.37}}, "Si_O_Si_bridges": 38, "oxygens_on_one_Si": 19, "O_O_bonds": 0}, "structure_from_the_learned_potentials": {"cell_angstrom": [10.5, 10.5, 29.0], "elements": "O Si O O O O O O O O O O O Si Si Si O O Si Si O O O O Si Si O Si Si O Si O Si O O O O Si O Si Si O O O Si O O O O O Si O O O O O O O Si O Si O Si O O Si Si Si Si O O O Hf O O Hf Hf O O O O O O O O O O O O Hf O O O Hf O Hf O O O O O O Hf O Hf O O Hf Hf Hf O O Hf O O O Hf Hf O O O O Hf O Hf Hf O Hf O Hf O Hf O O Hf Hf O O O Hf O O O Hf O O Sr O O O Sm Sr Sr Sm O Sm Sr O O O O Sm", "tags": "011001110001000011001101111100011001001110000010100101100001111000110011111211222221112122211112112122211122112122221122112121221122211222111212111111111111111111", "positions_angstrom": [[9.02, 7.674, 5.949], [7.936, 6.792, 13.974], [4.297, 5.777, 12.424], [6.569, 7.898, 8.559], [5.704, 0.952, 7.6], [2.017, 6.797, 13.248], [7.039, 7.322, 15.198], [2.448, 1.574, 9.861], [7.184, 9.766, 6.011], [5.627, 4.313, 5.383], [6.888, 3.154, 7.268], [1.973, 4.221, 10.349], [9.786, 10.264, 5.908], [10.114, 6.482, 6.287], [3.222, 9.884, 6.229], [6.782, 3.162, 5.639], [0.25, 4.968, 12.275], [0.097, 7.296, 16.179], [4.653, 4.762, 6.648], [9.652, 3.538, 5.923], [5.678, 6.216, 10.262], [1.8, 9.382, 9.591], [3.261, 10.345, 7.781], [2.526, 9.248, 15.03], [5.812, 5.731, 11.803], [2.022, 7.749, 9.72], [3.182, 7.618, 10.882], [9.624, 1.102, 15.147], [9.175, 4.836, 8.545], [6.327, 1.685, 5.149], [5.993, 0.391, 6.077], [5.183, 9.915, 14.908], [3.366, 7.165, 12.452], [0.166, 2.249, 5.782], [3.303, 5.57, 6.224], [1.081, 3.994, 15.677], [5.41, 5.811, 7.614], [2.508, 6.942, 6.641], [4.247, 8.206, 13.316], [5.716, 2.734, 11.232], [7.634, 8.932, 9.165], [2.224, 7.022, 8.234], [3.272, 8.268, 6.149], [9.987, 6.098, 7.879], [8.67, 9.215, 6.439], [1.891, 0.118, 5.608], [7.585, 9.481, 10.58], [4.352, 3.371, 7.485], [6.584, 1.685, 12.012], [10.084, 5.055, 5.477], [0.534, 0.724, 6.311], [9.843, 4.502, 9.971], [1.067, 7.062, 5.93], [4.122, 2.889, 11.357], [6.336, 4.193, 11.759], [8.748, 9.251, 8.061], [8.274, 3.358, 5.068], [9.363, 3.619, 7.507], [5.638, 2.512, 8.074], [5.946, 2.663, 9.615], [4.072, 8.768, 14.902], [3.14, 2.274, 16.556], [0.668, 5.165, 10.749], [4.597, 10.316, 5.509], [0.81, 0.624, 7.941], [6.348, 6.304, 8.814], [2.537, 2.791, 11.007], [2.54, 3.803, 16.398], [2.168, 0.381, 8.83], [7.698, 5.417, 8.809], [9.037, 7.873, 13.51], [0.856, 6.741, 10.326], [0.038, 7.621, 18.085], [8.68, 8.794, 18.208], [8.467, 1.157, 18.866], [1.961, 0.773, 23.5], [1.908, 10.164, 19.695], [8.724, 6.282, 18.168], [3.71, 7.171, 23.932], [3.71, 9.978, 23.872], [7.208, 9.98, 23.88], [7.212, 1.922, 23.93], [3.71, 4.729, 23.877], [3.798, 6.234, 19.88], [7.19, 3.604, 20.127], [0.19, 6.123, 19.748], [8.95, 4.776, 21.924], [9.095, 3.669, 18.242], [8.959, 7.497, 22.116], [8.959, 0.775, 23.502], [5.459, 10.024, 21.918], [7.218, 9.079, 20.319], [2.412, 4.18, 18.012], [5.197, 10.147, 19.818], [0.231, 8.731, 20.287], [1.96, 6.023, 23.504], [4.248, 7.649, 16.12], [0.642, 9.642, 18.032], [8.949, 10.024, 21.918], [5.609, 1.213, 18.511], [7.208, 4.731, 23.886], [5.459, 4.775, 21.923], [5.461, 0.774, 23.504], [7.27, 3.344, 16.437], [5.425, 5.034, 19.817], [3.676, 8.82, 20.255], [3.71, 1.919, 23.93], [0.211, 3.36, 22.404], [10.375, 2.114, 18.766], [2.039, 5.285, 19.726], [1.958, 4.771, 21.922], [6.888, 6.587, 12.627], [3.712, 8.609, 22.401], [1.961, 2.245, 22.112], [5.46, 7.496, 22.119], [1.958, 10.02, 21.917], [3.872, 7.76, 18.145], [9.012, 5.002, 19.793], [0.208, 9.979, 23.87], [0.211, 7.171, 23.93], [1.808, 1.499, 18.53], [0.149, 0.789, 20.239], [0.211, 8.608, 22.4], [3.631, 0.914, 20.131], [7.21, 3.365, 22.407], [9.136, 9.972, 19.824], [7.212, 7.173, 23.932], [3.711, 3.36, 22.404], [0.233, 3.597, 20.198], [7.098, 2.651, 18.253], [0.212, 1.92, 23.929], [8.959, 6.026, 23.507], [5.462, 2.247, 22.118], [7.214, 6.151, 20.299], [7.213, 7.497, 18.858], [5.461, 6.024, 23.508], [8.96, 2.248, 22.116], [0.209, 4.73, 23.875], [5.704, 8.859, 18.34], [3.746, 2.346, 18.673], [3.674, 3.671, 20.261], [1.96, 7.494, 22.114], [3.212, 9.712, 17.996], [7.21, 8.614, 22.404], [2.011, 6.972, 18.294], [10.144, 1.659, 16.672], [5.713, 5.334, 15.948], [8.443, 5.261, 14.297], [3.481, 4.605, 15.361], [8.212, 0.375, 14.939], [1.927, 4.48, 13.648], [8.709, 3.565, 12.436], [6.881, 10.007, 12.984], [1.842, 0.311, 16.472], [0.295, 0.013, 14.816], [9.296, 4.048, 15.952], [6.982, 9.534, 16.344], [5.287, 3.744, 18.244], [1.829, 2.653, 12.418], [9.571, 2.524, 14.341], [5.649, 6.363, 18.177], [0.523, 8.271, 14.384]]}, "structure_after_r2SCAN": {"cell_angstrom": [10.5, 10.5, 29.0], "elements": "O Si O O O O O O O O O O O Si Si Si O O Si Si O O O O Si Si O Si Si O Si O Si O O O O Si O Si Si O O O Si O O O O O Si O O O O O O O Si O Si O Si O O Si Si Si Si O O O Hf O O Hf Hf O O O O O O O O O O O O Hf O O O Hf O Hf O O O O O O Hf O Hf O O Hf Hf Hf O O Hf O O O Hf Hf O O O O Hf O Hf Hf O Hf O Hf O Hf O O Hf Hf O O O Hf O O O Hf O O Sr O O O Sm Sr Sr Sm O Sm Sr O O O O Sm", "tags": "011001110001000011001101111100011001001110000010100101100001111000110011111211222221112122211112112122211122112122221122112121221122211222111212111111111111111111", "positions_angstrom": [[9.02, 7.674, 5.949], [7.846, 6.862, 13.874], [4.242, 5.719, 12.348], [6.569, 7.898, 8.559], [5.704, 0.952, 7.6], [2.033, 6.79, 13.1], [7.038, 7.474, 15.116], [2.496, 1.62, 9.771], [7.184, 9.766, 6.011], [5.627, 4.313, 5.383], [6.888, 3.154, 7.268], [1.976, 4.271, 10.379], [9.786, 10.264, 5.908], [10.114, 6.482, 6.287], [3.222, 9.884, 6.229], [6.782, 3.162, 5.639], [0.199, 5.003, 12.27], [0.06, 6.908, 15.957], [4.653, 4.762, 6.648], [9.652, 3.538, 5.923], [5.636, 6.174, 10.225], [1.785, 9.393, 9.583], [3.261, 10.345, 7.781], [2.542, 9.109, 14.815], [5.769, 5.698, 11.764], [2.01, 7.757, 9.704], [3.215, 7.621, 10.797], [9.673, 1.136, 14.993], [9.175, 4.836, 8.545], [6.327, 1.685, 5.149], [5.993, 0.391, 6.077], [5.147, 9.884, 14.878], [3.396, 7.16, 12.359], [0.166, 2.249, 5.782], [3.303, 5.57, 6.224], [1.221, 3.847, 15.56], [5.41, 5.811, 7.614], [2.508, 6.942, 6.641], [4.334, 8.169, 13.185], [5.671, 2.718, 11.242], [7.625, 8.946, 9.164], [2.224, 7.022, 8.234], [3.272, 8.268, 6.149], [9.987, 6.098, 7.879], [8.67, 9.215, 6.439], [1.891, 0.118, 5.608], [7.573, 9.521, 10.564], [4.352, 3.371, 7.485], [6.513, 1.642, 12.0], [10.084, 5.055, 5.477], [0.534, 0.724, 6.311], [9.856, 4.498, 9.953], [1.067, 7.062, 5.93], [4.076, 2.924, 11.383], [6.316, 4.173, 11.747], [8.748, 9.251, 8.061], [8.274, 3.358, 5.068], [9.363, 3.619, 7.507], [5.638, 2.512, 8.074], [5.898, 2.663, 9.618], [4.106, 8.679, 14.785], [3.301, 2.184, 16.408], [0.643, 5.196, 10.758], [4.597, 10.316, 5.509], [0.81, 0.624, 7.941], [6.348, 6.304, 8.814], [2.51, 2.784, 10.955], [2.671, 3.697, 16.287], [2.168, 0.381, 8.83], [7.698, 5.417, 8.809], [8.929, 7.896, 13.288], [0.831, 6.768, 10.308], [0.092, 7.428, 17.866], [8.745, 8.6, 17.987], [8.513, 0.958, 18.6], [2.003, 0.594, 23.287], [1.963, 9.977, 19.476], [8.736, 6.039, 17.88], [3.752, 6.992, 23.719], [3.752, 9.8, 23.659], [7.25, 9.801, 23.667], [7.254, 1.743, 23.718], [3.752, 4.55, 23.664], [3.835, 6.07, 19.69], [7.238, 3.438, 19.937], [0.203, 5.97, 19.508], [8.992, 4.597, 21.711], [9.144, 3.488, 18.11], [9.001, 7.318, 21.903], [9.001, 0.596, 23.289], [5.501, 9.845, 21.706], [7.261, 8.886, 20.088], [2.481, 4.028, 17.885], [5.243, 9.958, 19.613], [0.268, 8.561, 20.053], [2.002, 5.844, 23.292], [4.24, 7.5, 15.925], [0.734, 9.406, 17.762], [8.991, 9.845, 21.705], [5.708, 1.018, 18.302], [7.25, 4.552, 23.673], [5.501, 4.596, 21.71], [5.503, 0.595, 23.291], [7.369, 3.311, 16.285], [5.458, 4.872, 19.619], [3.715, 8.641, 20.041], [3.752, 1.74, 23.717], [0.253, 3.181, 22.191], [10.447, 1.951, 18.585], [2.072, 5.13, 19.566], [2.0, 4.592, 21.709], [6.77, 6.636, 12.563], [3.754, 8.43, 22.188], [2.003, 2.066, 21.9], [5.502, 7.317, 21.906], [2.0, 9.841, 21.704], [3.907, 7.579, 17.951], [9.043, 4.845, 19.612], [0.25, 9.8, 23.657], [0.253, 6.992, 23.717], [1.883, 1.345, 18.364], [0.183, 0.593, 20.008], [0.253, 8.429, 22.187], [3.705, 0.731, 19.946], [7.252, 3.186, 22.194], [9.162, 9.792, 19.612], [7.254, 6.994, 23.72], [3.753, 3.181, 22.191], [0.298, 3.448, 20.01], [7.172, 2.52, 18.057], [0.254, 1.741, 23.716], [9.001, 5.847, 23.294], [5.504, 2.068, 21.905], [7.262, 5.999, 20.058], [7.253, 7.313, 18.586], [5.503, 5.846, 23.295], [9.002, 2.069, 21.903], [0.251, 4.551, 23.662], [5.741, 8.669, 18.133], [3.83, 2.166, 18.515], [3.735, 3.505, 20.074], [2.002, 7.315, 21.902], [3.293, 9.558, 17.812], [7.252, 8.435, 22.191], [2.049, 6.794, 18.084], [10.267, 1.527, 16.526], [5.841, 5.251, 15.733], [8.276, 5.314, 14.195], [3.607, 4.538, 15.282], [8.237, 0.439, 14.804], [2.047, 4.424, 13.53], [8.692, 3.531, 12.435], [6.862, 9.936, 12.982], [1.919, 0.263, 16.224], [0.292, 0.016, 14.545], [9.413, 4.301, 15.922], [6.968, 9.779, 16.361], [5.352, 3.564, 18.072], [1.712, 2.524, 12.288], [9.647, 2.602, 14.282], [5.666, 6.183, 17.96], [0.467, 8.197, 14.212]]}, "notes_on_the_results": {"known_limit": "Where our DFT code holds a lanthanide's 4f shell in the core, it uses pslibrary's PAW files with an added f projector. That projector was set by agreement with VASP, so a repeat in VASP isn't wholly independent. "}, "run_times": ["melt and quench of 2 cells with the learned potential PET-MAD, 64 runs (162 atoms): 2,085 to 5,682 s each on 4 vCPUs (AMD EPYC, Intel Xeon).", "r²SCAN relaxation in our DFT code, 128 runs (162 atoms): 158 to 825 s each on 16 vCPUs (AMD EPYC, Intel Xeon).", "HSE06 single point in our DFT code, 4 runs (162 atoms): 717 to 1,024 s each on 16 vCPUs (Intel Xeon)."]}